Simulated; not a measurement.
{"formula": "BaTi(BO3)2", "space_group": "R-3", "property": "point defect", "of": {"defect": "O vacancy"}, "method": {"name": "DD-RSH-CAM supercell at one k-point, with the atoms held where r²SCAN left them after a search in PBEsol, and corrected for its size", "program": "Our DFT code for the hybrid's energies, with VASP 6.6.1 for the search and the defect's orbitals, our DFT code for the band gap and the permittivities, and pydefect 0.10.1 for the correction", "known_error": "Seven anion vacancies' levels were 0.2 eV from measured ones on average. Those checks against measurement, and any on this hybrid's levels in the notes, took its energies from VASP, and weren't repeated with our DFT code's, which are used here."}, "notes": ["Charges from +2 to −2 were calculated, in a supercell of 80 atoms whose images lie 10.1 Å apart. There, at one mean-value k-point, away from Γ, VASP relaxed nine defect structures with PBEsol, and then, with r²SCAN, the best at each charge that the defect held. A relaxation stops, often at its first step in the second functional, once it is predicted to gain under 4 meV more in the first or 8 meV in the second, and that gain is counted. One that runs out of steps may have up to 50 meV left. The size correction (after Kumagai and Oba) uses a static permittivity of 15.0 to 17.6 by axis.", "Only the nearest neighbours are listed, so longer bonds may be left out.", "The remaining notes are on the crystal's structure and ground state.", "The gap in r²SCAN is typically 20 to 30% too narrow, by our tests."], "caution": "Some of these results are doubtful; see the notes after them.", "values": {"host_band_gap_eV": 6.17, "stable_charges": [2, 1, 0], "further_charges_may_be_stable": true, "transition_levels": [{"charges": "+2/+1", "above_valence_band_eV": 4.04, "below_conduction_band_eV": 2.13}, {"charges": "+1/0", "above_valence_band_eV": null, "below_conduction_band_eV": null}]}, "structure": {"cell": {"a": 5.039, "c": 16.418}, "sites": [["Ba", "3a", 0, 0, 0], ["Ti", "3b", 0, 0, 0.5], ["B", "6c", 0, 0, 0.2339], ["O", "18f", 0.0239, 0.4671, 0.9035]], "relaxed_in": "r²SCAN", "starting_structure": "a measured one from the Crystallography Open Database"}, "ground_state": {"method": "r²SCAN", "program": "our DFT code", "energy_above_hull_meV_per_atom": 0, "magnetic_order": "none"}, "notes_on_the_results": {"notes": ["The perfect crystal gains by a distortion that a defect or a carrier set off in another calculation, so it is probably unstable at 0 K, and these numbers are for the undistorted form.", "VASP then ran DD-RSH-CAM on four of the defect's structures and on the perfect cell, with the atoms held. Those are the states that were stable in r²SCAN or might become so, and the hybrid hasn't tested any other charge. The valence-band top is the perfect cell's highest level, moved by r²SCAN's step from its k-point to the true top, and the gap of 6.2 eV is DD-RSH-CAM's by our DFT code. DD-RSH-CAM's share of exact exchange falls from 100% at short range to 26% at long range, which is the inverse of the crystal's electronic permittivity, and is half way between at 0.3 Å. Where a band edge is made of d levels whose shell isn't full, DD-RSH-CAM's gap can be far too wide: by 1 to 3 eV in the monoxides from MnO to NiO (Liu et al., 2020, J. Phys.: Condens. Matter 32, 015502). In our tests it is 0.7 eV too wide in TiO₂, whose shell is empty, and in LiCoO₂, whose cobalt has no moment, it is 6.5 eV where HSE06 gives 4.2. Our DFT code then ran each of VASP's DD-RSH-CAM supercells again, with its own PAW files, starting from VASP's spins, and sought no other spin. The hybrid's energies and forces, the potentials for its size corrections and the perfect cell's levels are all our DFT code's. VASP's runs give only the shapes and heights of the defect's orbitals, which decide whether a state counts, and the atoms' shares of the spin.", "As the Fermi level rises through the gap, the defect's charge goes from +2 to +1, then 0. (+2/+1) lies 4.04 eV above the valence-band top and 2.13 eV below the conduction-band bottom. (+1/0) isn't settled: at a charge of 0, a further electron may well be held like the one before it, but this method can't show by how much. It isn't known whether the defect can turn negative.", "Counting from the valence-band top, the study from r²SCAN's energies, in HSE06's gap of 4.2 eV, has (+2/+1) at 3.05 eV; (+1/0) not settled. That puts (+2/+1) 1.19 eV below HSE06's conduction-band bottom. That study's energy at a charge of +1 isn't plain r²SCAN's, whose self-interaction tends to spread a carrier. The trapped electron's energy is taken from its orbital, as calculated in the same structure without that carrier.", "At a charge of +2, one B atom nearby moves 1.1 Å away from the site, and then has 3 O at 1.33 to 1.45 Å. At a charge of +1, with one unpaired electron and 96% of the atoms' spin on one Ti, one B atom nearby moves 1.1 Å away from the site, and then has 3 O at 1.33 to 1.46 Å.", "At a charge of +2, DD-RSH-CAM leaves a force of 0.9 eV/Å, net of any in the perfect cell, on an atom, so that state might gain up to some tenths of an eV by relaxing. With self-interaction taken out, the study in r²SCAN traps an electron 1.19 eV from the conduction-band bottom, at a charge of +1. Methods can differ by half an eV or more on such a carrier, even on one structure.", "These further numbers aren't settled. By DD-RSH-CAM's own states, at +2, +1 and 0, (+1/0) lies 0.14 eV inside the conduction band."]}, "run_times": {"this_property": ["Our DFT code, r²SCAN DFPT permittivity and Born charges with their ground state (10 atoms, 162 k-points, further k-points of its own for the field's response): 6 s on 16 vCPUs (AMD EPYC).", "Our DFT code, RPA@r²SCAN dielectric matrix at one q-point with its ground state (10 atoms, 4 k-points, 1,080 empty bands, 150 eV screening cutoff): 8 s on 16 vCPUs (AMD EPYC).", "Our DFT code, DD-RSH-CAM single point (10 atoms, 81 k-points): 5.3 min on 16 vCPUs (AMD EPYC).", "Our DFT code, DD-RSH-CAM's screened stand-in single point with band energies (10 atoms, 81 k-points, bands at 1 k-point): 7.5 min on 16 vCPUs (AMD EPYC).", "Our DFT code, r²SCAN single point (10 atoms, 81 k-points): 4 s on 4 vCPUs (Intel Xeon 6975P-C).", "Our DFT code, HSE06 single point with band energies (10 atoms, 81 k-points, bands at 1 k-point): 4.9 min on 16 vCPUs (AMD EPYC).", "Our DFT code, r²SCAN single point with band energies (10 atoms, 196 k-points, bands at 4 k-points): 7 s on 4 vCPUs (AMD EPYC).", "Our DFT code, r²SCAN DFPT Γ-point phonons, permittivity and Born charges with their ground state (10 atoms, 162 k-points, further k-points of its own for the field's response): 4 s on one H100 GPU.", "pydefect, finite-size charge corrections, 19 runs: 2 to 4 s each on 4 vCPUs, summing to 52 s.", "Our DFT code, DD-RSH-CAM single point of a supercell, 5 runs (1 k-point): from 3.0 min (79 atoms) to 37 min (79 atoms, spin-polarised) on 4 vCPUs (Intel Xeon), summing to 79 min.", "Its runs, timed or not, include those on the perfect crystal, and the semilocal search for the defect's structures."]}}